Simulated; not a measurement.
{"formula": "BaSiN2", "space_group": "Cmce", "property": "point defect", "of": {"defect": "interstitial Ba"}, "method": {"name": "r²SCAN supercell at one k-point, searched from several starting structures in PBEsol, relaxed in VASP, given its energies by single points in our DFT code, corrected for its size, and set against HSE06's band edges", "program": "VASP 6.6.1 for the supercells' structures, with our DFT code for their energies, our DFT code for the band edges and the permittivity, and pydefect 0.10.1 for the correction", "known_error": "This sort of defect wasn't checked systematically, but donors' levels deeper than 0.1 eV were 0.4 eV from measured ones on average, and anion vacancies' 0.6 eV; formation energies were 0.5 eV off for Schottky and Frenkel pairs, nearly all in halides, and a like calculation of neutral oxygen vacancies was 0.8 eV off. All those tests but the oxygen vacancies' had VASP's energies for the supercells, and not our DFT code's. The cells weren't relaxed again in our DFT code, which would usually change the energies only slightly. A capture's relaxation and emission peak are more sensitive to that."}, "notes": ["Charges from +2 to −2 were calculated, in a supercell of 64 atoms whose images lie 9.9 Å apart. There, at one mean-value k-point, away from Γ, VASP relaxed twelve defect structures with PBEsol, and then, with r²SCAN, the best at each charge that the defect held. A relaxation stops, often at its first step in the second functional, once it is predicted to gain under 4 meV more in the first or 8 meV in the second, and that gain is counted. One that runs out of steps may have up to 50 meV left. The size correction (after Kumagai and Oba) uses a static permittivity of 14.2 to 15.8 by axis.", "N₂ is taken as no richer than at 1000 K and 1 bar, and all else is at 0 K.", "The remaining notes are on the crystal's structure and ground state.", "The gap in r²SCAN is typically 20 to 30% too narrow, by our tests."], "caution": "Some of these results are doubtful; see the notes after them.", "values": {"host_band_gap_eV": 4.12, "stable_charges": [2, 1, 0], "further_charges_may_be_stable": true, "transition_levels": [{"charges": "+2/+1", "above_valence_band_eV": 2.63, "below_conduction_band_eV": 1.49}, {"charges": "+1/0", "above_valence_band_eV": 3.1, "below_conduction_band_eV": 1.02}], "formation_energy_with_fermi_level_at_valence_band_top_eV": {"+2": 2.1, "+1": 4.73, "0": 7.83}, "formation_energy_with_fermi_level_in_mid_gap_eV": 6.22, "growth_for_these_energies": {"favours_the_defect": "most", "chemical_potentials_from_elements_at_0_K_eV": {"Ba": 0.0}, "in_equilibrium_with": ["elemental Ba"]}, "opposite_growth": {"chemical_potentials_from_elements_at_0_K_eV": {"Ba": -1.6}, "in_equilibrium_with": ["N₂ gas at 1000 K and 1 bar", "solid Ba₂Si₅N₈ from the Materials Project"], "adds_to_formation_energy_eV": 1.6}, "unpaired_electrons": {"+2": 0, "+1": 1, "0": 2}, "capture_of_a_carrier": {"charge_before": 1, "captures": "hole", "zero_phonon_line_eV": 2.63, "relaxation_energy_eV": 0.53, "mean_phonon_energy_meV": 50, "huang_rhys_factor": null, "classical_barrier_to_nonradiative_capture_eV": null, "emission_peak_if_radiative_eV": 2.1, "emission_width_at_300_K_eV": 0.44}}, "structure": {"cell": {"a": 5.612, "b": 11.447, "c": 7.594}, "sites": [["Ba", "8f", 0, 0.1639, 0.0639], ["Si", "8f", 0, 0.0487, 0.6402], ["N", "8e", 0.25, 0.4045, 0.25], ["N", "8f", 0, 0.1012, 0.4201]], "relaxed_in": "r²SCAN", "starting_structure": "a measured one from the Crystallography Open Database"}, "ground_state": {"method": "r²SCAN", "program": "our DFT code", "energy_above_hull_meV_per_atom": 0, "magnetic_order": "none"}, "notes_on_the_results": {"notes": ["Aligned by the mean electrostatic potential, HSE06's valence-band top lies 0.57 eV below r²SCAN's, and its conduction-band bottom 0.21 eV above r²SCAN's, whose gap is 3.34 eV with the supercell's settings. Unless it is said below, a deep level stays put while those edges move, so its depth changes by that edge's shift.", "The formation energies and levels are from single points in our DFT code with r²SCAN, at the same k-point, on the structures that VASP relaxed: the perfect cell's and the defect's at charges of +2, +1, 0, −1 and −2. The elements' energies are our DFT code's too, as the chemical potentials are. The structures, the spins, the orbitals that decide which states count and the relaxation that follows a capture are VASP's. So are r²SCAN's own gap and band edges above.", "At a charge of +2, it has 4 N at 2.42 to 2.86 Å, 1 Si at 2.82 Å and 1 Ba at 2.90 Å, and one Ba atom has moved 1.1 Å away from it. At a charge of +1, with one unpaired electron and 63% of the atoms' spin on two Ba, it has 5 N at 2.48 to 2.93 Å, 1 Si at 2.76 Å and 1 Ba at 2.84 Å, and one Ba atom has moved 1.2 Å away from it. At a charge of 0, with two unpaired electrons and 56% of the atoms' spin on two Ba, it has 5 N at 2.52 to 2.95 Å, 1 Si at 2.79 Å and 2 Ba at 2.80 to 3.06 Å, and one Ba atom has moved 1.2 Å away from it. At a charge of −1, with one unpaired electron and 53% of the atoms' spin on two Ba, it has 5 N at 2.54 to 2.93 Å, 1 Si at 2.75 Å and 3 Ba at 2.79 to 3.09 Å, and one Ba atom has moved 1.1 Å away from it.", "At a charge of −2 it or the atoms near it can rearrange, but the best such structure that was found misses being stable by 0.23 eV where it comes nearest: it has 5 N at 2.55 to 2.92 Å, 1 Si at 2.77 Å and 3 Ba at 2.77 to 3.06 Å, and one Ba atom has moved 1.3 Å away from it.", "At a charge of +1 the defect can capture a hole from the valence-band top, which frees 2.63 eV. The atoms then move, by 5.4 amu^½ Å in mass-weighted distance, and give 0.53 eV to phonons, so the emission peaks at 2.10 eV. Of that relaxation, 0.25 eV is the correction for the cell's size, mostly for the ions' polarisation beyond it. The motion and its forces are only those within the cell. By the forces that set off that motion, the phonons' mean energy is 50 meV. That makes the band 0.38 eV wide at half its height in the cold, and 0.44 eV at 300 K. The classical barrier to capture and the Huang–Rhys factor are too sensitive to the small forces that were left on the initial structure to be given. Any error in HSE06's gap passes into these energies. Stiff modes rule the phonons' mean energy, and far softer ones the atoms' motion, so a Huang–Rhys factor made from that energy couldn't be trusted. In our tests in GaN, this method's emission peaks were 0.15 to 0.9 eV too low.", "At a charge of −1 the defect has more electrons than its kind usually holds. The extra electrons may be trapped on the host's atoms beside it, and no run shows whether they would be lower if trapped far away.", "A charge more negative than 0 would be unusual for this defect, and isn't counted. Whether a charge more negative than 0 is stable isn't known, since that turns on an energy that this method can't give.", "These numbers aren't settled, and are only for information. With the Fermi level at the valence-band top, the formation energy came out at 11.39 eV at a charge of −1 and 15.74 eV at −2. Counted from the valence-band top, the runs put the level (0/−1) at 3.56 eV.", "Each charge's spin was chosen at a k-point that splits degenerate levels, and in PBEsol unless another came close there, so a higher one may be the true one. Only its likeliest places were calculated, so a lower one may have been missed. Only the nearest neighbours are listed, so longer bonds may be left out. HSE06 often makes so wide a gap too narrow, by a few tenths of an eV or, in the widest, by over 2 eV, so levels may lie further from one edge or both than is given, and one just inside the true gap may be missed. The edges' error also passes into the formation energies of charged states, and of those with a shallow or localised carrier."]}, "run_times": {"this_property": ["Our DFT code, r²SCAN single point, 7 runs: from 7 s (16 atoms, 45 k-points) to 97 s (65 atoms, 1 k-point, spin-polarised, charged cell) on 4 vCPUs, summing to 5.1 min.", "Our DFT code, HSE06 single point with band energies (16 atoms, 32 k-points, bands at 4 k-points): 44 s on 16 vCPUs (AMD EPYC).", "Our DFT code, r²SCAN single point with band energies (16 atoms, 90 k-points, bands at 4 k-points): 12 s on 4 vCPUs (AMD EPYC).", "Our DFT code, r²SCAN DFPT Γ-point phonons, permittivity and Born charges with their ground state (16 atoms, 45 k-points, further k-points of its own for the field's response): 33 s on 16 vCPUs (AMD EPYC).", "pydefect, finite-size charge corrections, 15 runs: 2 to 4 s each on 4 vCPUs (AMD EPYC), summing to 44 s.", "Its runs, timed or not, include those on the perfect crystal, and any on an element, but not those behind its hull of competing phases."]}}